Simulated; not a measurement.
{"formula": "Li2Ge2O5", "space_group": "Ccc2", "property": "Bader charges", "method": {"name": "r²SCAN, with Bader's analysis of the density", "program": "our DFT code", "known_error": "In our tests on over 100 crystals, our DFT code's and VASP's mean charges of an element differed by 0.01 e in the median, and by about 0.3 e at most, in perchlorates, where our DFT code's match a calculation with all the electrons."}, "notes": ["Sites are numbered by element in the order of the structure's list, and are given only where an element's atoms differ by 0.05 e or more.", "A Bader charge is not an oxidation state: in a salt it's usually smaller, and in an alloy it also counts how the atoms share the space.", "Our own script averages the atoms' charges, and gives any maximum of the density on a bond between two like atoms of a non-metal or metalloid to those atoms.", "The remaining notes are on the crystal's structure and ground state.", "The gap in r²SCAN is typically 20 to 30% too narrow, by our tests."], "values": {"mean_charges_e": {"Li": 0.9, "Ge": 2.5, "O": -1.36}, "charges_of_unlike_sites_e": {"O1": -1.32, "O2": -1.33, "O3": -1.41}, "mean_basin_volumes_Å3": {"Li": 3.0, "Ge": 8.0, "O": 18.1}}, "structure": {"cell": {"a": 5.945, "b": 15.299, "c": 4.959}, "sites": [["Li", "8d", 0.1499, 0.0553, 0], ["Ge", "8d", 0.1602, 0.3541, 0.4949], ["O", "4c", 0.25, 0.25, 0.4032], ["O", "8d", 0.113, 0.3653, 0.8471], ["O", "8d", 0.1609, 0.0666, 0.3868]], "relaxed_in": "r²SCAN", "starting_structure": "a calculated one from the Materials Project"}, "ground_state": {"method": "r²SCAN", "program": "our DFT code", "energy_above_hull_meV_per_atom": 26, "magnetic_order": "none"}, "run_times": {"this_property": ["Our DFT code, r²SCAN single point with Bader charges (18 atoms, 200 k-points): 61 s on 4 vCPUs (Intel Xeon)."]}}